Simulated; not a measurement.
{"formula": "Fe2PdPt3", "space_group": "Fddd", "property": "magnetic ground state among collinear orders", "method": {"name": "r²SCAN", "program": "dft", "known_error": "On metals of V to Ni other than oxides and halides in our tests, it told rightly whether a magnet has a net moment or is an antiferromagnet in 82 of 96, made strong magnets' net moments 14% too large on average, and gave moments to 13 of 22 that have no magnetic order. Its competing phases and elements may have used any of our builds. Put on one zero, their energies agreed within 0.13 meV per atom in nine of ten, but about one magnetic run in fifty ended in another state."}, "notes": ["The moments are spins alone, and a site's is that within a sphere whose radius is about 0.4 of its atom's shortest bond.", "A label such as Pt1 counts that element's sites, in the structure's order.", "The values with spin–orbit coupling rest on a further run, with no atom moved and the spins started along c. All the others leave it out.", "Moments that are too large can reverse the polarisation's sign, as they do in iron.", "r²SCAN puts the magnetic metals Cr, Fe and Co too low in energy beside many of their compounds, so one that has been made can seem unstable, most of all where that element is among its competing phases.", "In our tests r²SCAN made most magnetic metals' net moments too large, a few by over half. A weak moment can be several times too large, and even a large one may not be real."], "caution": "Some of these results are doubtful; see the notes after them.", "values": {"magnetic_order": "ferromagnetic", "kind_of_order_is_decided_in_this_method": true, "net_moment_μB_per_formula_unit": 7.89, "magnetisation_T": 1.06, "site_moments_μB": {"Fe": 3.4, "Pd": 0.25, "Pt1": 0.42, "Pt2": 0.37}, "spin_polarisation_at_fermi_level_percent": -37, "with_spin_orbit": {"sizes_of_spin_moments_μB": {"Fe": 3.38, "Pd": 0.22, "Pt": 0.36}, "net_spin_moment_μB_per_formula_unit": 7.75}, "without_it_on_the_same_k_points": {"sizes_of_spin_moments_μB": {"Fe": 3.4, "Pd": 0.24, "Pt": 0.38}, "net_spin_moment_μB_per_formula_unit": 7.86}, "list_of_orders": [{"order": "parallel spins", "energy_meV_per_magnetic_atom": 0}, {"order": "spins opposed in 3/4 of the Fe–Fe pairs at 2.81 Å, half at 3.75 Å and 35% at 4.74 Å", "energy_meV_per_magnetic_atom": 125}, {"order": "spins opposed in 1/4 of the Fe–Fe pairs at 2.81 Å, half at 3.75 Å and 45% at 4.74 Å", "energy_meV_per_magnetic_atom": 132}, {"order": "spins opposed in 1/4 of the Fe–Fe pairs at 2.81 Å, half at 3.75 Å and 65% at 4.74 Å", "energy_meV_per_magnetic_atom": 151}, {"order": "spins opposed in all of the Fe–Fe pairs at 2.81 Å, none at 3.75 Å and 3/5 at 4.74 Å", "energy_meV_per_magnetic_atom": 163}]}, "structure": {"origin_choice": 2, "cell": {"a": 5.411, "b": 7.813, "c": 16.358}, "sites": [["Fe", "16g", 0.125, 0.125, 0.4544], ["Pd", "8a", 0.125, 0.125, 0.125], ["Pt", "8b", 0.125, 0.125, 0.625], ["Pt", "16g", 0.125, 0.125, 0.2902]], "relaxed_in": "r²SCAN", "starting_structure": "a calculated one from the Alexandria database"}, "ground_state": {"method": "r²SCAN", "program": "dft", "energy_above_hull_meV_per_atom": 41}, "notes_on_the_results": {"notes": ["By their coarse meshes of k-points, the list's energies can be several meV off.", "The polarisation is averaged over about 0.1 eV, and is negative since it favours the minority spin.", "This is the lowest state found from 14 collinear starts. The list's distances and energies, per Fe, are from rougher runs with fewer k-points, on the structure relaxed from parallel spins. With the two compared states relaxed and with the full k-points, the best other state lies 123 meV per Fe higher. The list leaves out further states, from +154 up."]}}